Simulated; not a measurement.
{"property": "XPS core-level shifts at a defect", "host": "rutile GeO₂", "formula": "GeO2", "space_group": "P4_2/mnm", "defect": "a vacancy of O", "symbol": "v_O(0)", "charge": 0, "series": ["Core-level shifts of the host's atoms around native defects in rutile GeO₂"], "method": "Every value is calculated by DFT, and not measured, in the plane-wave PAW program VASP 6.6.1. The cell has 144 sites, on a lattice from r²SCAN in our DFT code, with one mean-value k-point, a cutoff of 410 eV, a finer grid for the density than usual and the PAW files Ge_d_GW and O. The start is the lowest state of this charge in an earlier search of many sites, shapes and spins, in r²SCAN and HSE06. Its relaxation is in the meta-GGA r²SCAN, as a closed shell. That state's bonds, charges and core levels are used to choose at most three atoms, within 5.5 Å of the defect. On that structure, r²SCAN, the screened hybrid HSE06 and the GGA PBEsol give each one's binding energy as the difference of two total energies (ΔSCF), without and with a whole core hole. Its electron leaves the cell, the valence electrons relax, and the atoms and the other core electrons are held. The hole has no spin, and there is no spin–orbit coupling. Such an energy holds a constant of the PAW file, so only its shift is given, from a reference in the same supercell. Our own code aligns each cell with the perfect one by its far atoms' core levels, and takes out the potential of a charged defect's images, as Kumagai and Oba's point charges (Phys. Rev. B 89, 195205) in the crystal's calculated static permittivity. Bader charges are from critic2, with the smooth valence density summed in the whole density's basins, so they can differ from all-electron ones. The warm-ups start from neutral atoms' density, which in a charged cell draws a harmless warning from VASP's mixer (BRMIX).", "definitions": "A positive shift is to a higher binding energy. It's that between two peaks of one sample, with one Fermi level, in the limit of few defects. A defect that moves the Fermi level also moves all the peaks together, which isn't counted. A charged defect's own potential is counted, with no screening by free carriers or by a nearby defect of the other sign. The initial-state part is from the Kohn–Sham core level in the ground state, and the screening part is the rest, which is negative where the electrons screen the hole better than at the reference. The final state is the one that an SCF with a closed shell reached, and there are no satellites, widths or intensities. Few atoms lie beside a dilute defect, so a shift doesn't show that its peak could be seen. A small v is a vacancy.", "lab_check": "This method missed its lab check, whose mark was a mean miss of 25%. On 36 shifts of a host's atom with one or two known bonds changed, r²SCAN's mean miss was 0.63 eV, or 56% of the measured shifts' mean size (59% in HSE06 and 52% in PBEsol). Of the 34 that were measured at 0.3 eV or more, it gave 33 the right sign and 1 almost no shift, but it gave the smaller shift of Si–H in silicon the wrong sign. All are lines of O, C, Si, Ge or As, so no metal's line was checked, and none was measured at a lone defect in a bulk crystal. They are of the same bond at a surface, at an interface or in a film, where its strain, screening and charge differ. Our shift was too large in 13 of the 14 where our defect was charged (mostly O–H), and too small in 15 of the 22 where it was neutral. On 6 shifts between two forms of a guest, mostly in heavily doped or implanted samples, r²SCAN's mean miss was 2.55 eV (89%), with every sign right. Most of that miss is from two shifts in SiO₂ between forms of opposite charge, which it made about 2.5 times too large.", "known_error": "In our tests in r²SCAN, a cell about twice as large moved 35 shifts at 16 charged defects by a mean 0.02 eV (1.5% of their mean size) and at most 0.08, and 12 shifts at 6 neutral ones by a mean 0.04 eV (6%) and at most 0.15, at a deep defect in silicon. A cutoff of 600 eV with harder PAW files for the light elements moved 20 shifts by a mean 0.01 eV (0.7%). Like atoms' core levels in the perfect cells differ by up to 0.04 eV, and mostly by under 0.01, so a shift of under 0.1 eV means little. Searching 61 defects again, with three times the random moves, found a lower state at 7 of their 183 stable charges (4%).", "notes": ["Any electrons in the empty site are counted in its neighbours' Bader charges, and can be shared out unevenly among like atoms, so only their sum is reliable."], "lines": [{"line": "Ge 2p", "atom": "Ge1", "which": "the Ge whose bonds the defect changes most, or one of several such, which is on or near a site of its own, 1.8 Å from the nearest part of the defect", "neighbours_in_r²SCAN": "5 O at 1.90 to 1.94 Å", "Bader_charge_in_r²SCAN_e": 1.99, "against": "the line of Ge in the perfect crystal", "shift_eV": {"r²SCAN": -0.84, "HSE06": -0.86, "PBEsol": -0.75}, "agreement_between_methods": "The three methods agree on the sign. They span 0.11 eV, or 13% of their mean size.", "parts_in_r²SCAN_eV": {"initial_state": -0.23, "screening": -0.61}, "alignment_and_images_included_in_r²SCAN_eV": -0.03, "reference_sites_in_r²SCAN": [{"neighbours": "6 O at 1.88 to 1.91 Å", "Bader_charge_e": 2.58}], "shift_in_r²SCAN_in_a_cell_of_360_sites_eV": -0.89}, {"line": "O 1s", "atom": "O17", "which": "of the O at and around the defect, the one with the largest initial-state shift, which is on or near a site of its own, 3.9 Å from the nearest part of the defect", "neighbours_in_r²SCAN": "3 Ge at 1.81 to 1.89 Å", "Bader_charge_in_r²SCAN_e": -1.31, "against": "the line of O in the perfect crystal", "shift_eV": {"r²SCAN": 0.42, "HSE06": 0.44, "PBEsol": 0.41}, "agreement_between_methods": "The three methods agree on the sign. They span 0.03 eV, or 7% of their mean size.", "parts_in_r²SCAN_eV": {"initial_state": 0.32, "screening": 0.1}, "alignment_and_images_included_in_r²SCAN_eV": -0.03, "reference_sites_in_r²SCAN": [{"neighbours": "3 Ge at 1.88 to 1.91 Å", "Bader_charge_e": -1.29}], "shift_in_r²SCAN_in_a_cell_of_360_sites_eV": 0.44}, {"line": "Ge 2p", "atom": "Ge3", "which": "of the Ge at and around the defect, the one with the largest initial-state shift, which is on or near a site of its own, 2.1 Å from the nearest part of the defect", "neighbours_in_r²SCAN": "5 O at 1.81 to 1.86 Å", "Bader_charge_in_r²SCAN_e": 2.44, "against": "the line of Ge in the perfect crystal", "shift_eV": {"r²SCAN": 0.02, "HSE06": 0.09, "PBEsol": 0.03}, "agreement_between_methods": "The three methods agree that it's within 0.1 eV of zero. They span 0.07 eV.", "parts_in_r²SCAN_eV": {"initial_state": 0.35, "screening": -0.33}, "alignment_and_images_included_in_r²SCAN_eV": -0.03, "reference_sites_in_r²SCAN": [{"neighbours": "6 O at 1.88 to 1.91 Å", "Bader_charge_e": 2.58}], "shift_in_r²SCAN_in_a_cell_of_360_sites_eV": -0.02}], "structure_in_r²SCAN": {"shape": "A 3-fold site of O is empty.", "largest_force_eV_per_Å": 0.02, "triplet_above_the_closed_shell_at_this_structure_and_k_point_eV": 2.29, "nearest_and_most_shifted_atoms": {"columns": "atom, x, y and z (Å from the defect's middle), Bader charge (e), and initial-state shift (eV; Ge 2p and O 1s) from its own site in the perfect crystal, or for one of the defect's own atoms from its reference", "rows": ["Ge1 0.818 0.817 -1.330 +1.99 -0.23", "Ge2 0.819 0.819 1.331 +2.00 -0.23", "Ge3 -1.455 -1.455 0.000 +2.44 +0.35", "O4 1.777 1.777 0.000 -1.28 -0.31", "O5 -0.469 -2.171 1.403 -1.28 +0.31", "O6 -2.171 -0.469 1.403 -1.28 +0.31", "O7 -0.470 -2.171 -1.404 -1.28 +0.31", "O8 -2.171 -0.469 -1.404 -1.28 +0.31", "O9 -0.517 2.209 1.417 -1.28 -0.03", "O10 2.210 -0.517 1.416 -1.28 -0.03", "O11 -0.517 2.210 -1.417 -1.28 -0.03", "O12 2.210 -0.517 -1.417 -1.28 -0.03", "O13 -0.009 -0.009 2.859 -1.28 -0.04", "O14 -0.009 -0.009 -2.859 -1.28 -0.04", "O15 1.732 -2.721 0.000 -1.29 +0.00", "O16 -2.721 1.732 0.000 -1.29 +0.00", "O17 -2.736 -2.735 0.000 -1.31 +0.32"]}, "primitive_cell_Å": ["0.0000 0.0000 2.8701", "4.4116 0.0000 0.0000", "0.0000 4.4116 0.0000"], "supercell_matrix": [[3, 0, 2], [-3, 2, 0], [-3, 0, 2]], "nearest_image_Å": 12.3}, "run_times": ["r²SCAN relaxation in VASP, with core levels and a triplet's single point (143 atoms): 997 s on 16 vCPUs (Intel Xeon).", "r²SCAN relaxation of the perfect cell in VASP, with core levels (144 atoms): 446 s on 16 vCPUs (AMD EPYC).", "r²SCAN single point in VASP, and its Bader charges in critic2, 2 runs (143 to 144 atoms): 471 to 542 s each on 16 vCPUs (AMD EPYC).", "r²SCAN single points without a core hole and with each, in VASP, from a semilocal warm-up, 3 runs (143 to 144 atoms): 334 to 728 s each on 16 vCPUs (AMD EPYC, Intel Xeon).", "HSE06 single point without a core hole, in VASP, from a semilocal warm-up, 2 runs (143 to 144 atoms): 1,244 to 1,291 s each on 16 vCPUs (AMD EPYC).", "HSE06 single point with a core hole, in VASP, from a semilocal warm-up, 5 runs (143 to 144 atoms): 765 to 1,092 s each on 16 vCPUs (AMD EPYC, Intel Xeon).", "PBEsol single points without a core hole and with each, in VASP, from a semilocal warm-up, 3 runs (143 to 144 atoms): 226 to 570 s each on 16 vCPUs (AMD EPYC, Intel Xeon).", "PBEsol single point without a core hole, in VASP, from a semilocal warm-up (144 atoms): 263 s on 16 vCPUs (AMD EPYC).", "r²SCAN relaxation in VASP, with core levels and a triplet's single point (359 atoms): 4,313 s on 32 vCPUs (AMD EPYC).", "r²SCAN relaxation of the perfect cell in VASP, with core levels (360 atoms): 1,534 s on 32 vCPUs (Intel Xeon).", "r²SCAN single points without a core hole and with each, in VASP, from a semilocal warm-up, 3 runs (359 to 360 atoms): 1,877 to 4,074 s each on 32 vCPUs (AMD EPYC, Intel Xeon)."]}